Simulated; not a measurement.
{"formula": "Rb3K2PuO6", "space_group": "C2/m", "property": "relaxed structure and formation energy", "method": {"name": "r²SCAN", "program": "dft", "known_error": "On compounds of Pa to Cm in our tests, with or without rVV10, it missed over 50 measured formation enthalpies by 0.07 to 0.08 eV per atom and 147 volumes by 2.2% on average."}, "notes": ["A learned potential took the relaxation's first steps, and DFT finished it. No distortion of lower symmetry was looked for, except any that an order of spins or orbitals brings, so the crystal may be unstable against one.", "The values with spin–orbit coupling rest on a further run, with no atom moved and the spins started along c. All the others leave it out. With Pa to Cm we haven't tested the coupling's effect on the formation energy against measurement, and it can differ much between functionals and between programs.", "The hull is built from a list of measured and predicted phases of these elements, in the same method. Most of those were relaxed by a learned potential and then loosely by DFT, which in a few left the potential's cell as it was.", "In our tests the cohesive energies of Th to Cm missed by up to 1 eV per atom.", "The density takes Pu's mass number as 244.", "A label such as Rb1 counts that element's sites, in the structure's order.", "The formation energy is relative to bcc Rb, bcc K, distorted δ-Pu (not its usual form, antiferromagnetic in r²SCAN, unlike the real metal) and O₂ molecules.", "Our list of phases has no other structure of this formula, so none was compared.", "A partly filled 5f shell has several states in r²SCAN, and a calculation can end in one that is up to 0.1 eV per atom above the lowest, with another gap and another ranking of the magnetic orders.", "The moments on plutonium are the spins alone, without the orbital moment, which opposes the spin and is usually as large or larger. The real moments on plutonium, and their order, may be quite different, or they may vanish.", "Plutonium has no stable isotope, so this crystal is radioactive.", "With spin–orbit coupling a gap in r²SCAN is usually too narrow, so it needn't be nearer the real one than the gap without.", "r²SCAN can choose the wrong magnetic order, or give one to a crystal that really has none."], "caution": "Some of these results are doubtful; see the notes after them.", "structure": {"cell": {"a": 6.551, "b": 11.216, "c": 6.582, "beta": 109.2}, "sites": [["Rb", "2a", 0, 0, 0], ["Rb", "4g", 0, 0.3257, 0], ["K", "4h", 0, 0.1656, 0.5], ["Pu", "2d", 0, 0.5, 0.5], ["O", "4i", 0.3133, 0, 0.691], ["O", "8j", 0.1895, 0.3726, 0.6878]], "relaxed_in": "r²SCAN", "before_relaxation": {"source": "a calculated one from the Alexandria database", "space_group": "C2/m", "cell": {"a": 6.648, "b": 11.413, "c": 6.682, "beta": 109.47}, "sites": [["Rb", "2a", 0, 0, 0], ["Rb", "4g", 0, 0.3301, 0], ["K", "4h", 0, 0.1662, 0.5], ["Pu", "2d", 0, 0.5, 0.5], ["O", "4i", 0.3133, 0, 0.6885], ["O", "8j", 0.1887, 0.3736, 0.6885]]}}, "values": {"formation_energy_eV_per_atom": -2.081, "energy_above_hull_meV_per_atom": 0, "cohesive_energy_eV_per_atom": 4.1, "band_gap_eV": 2.36, "gap_is_direct": false, "least_direct_gap_eV": 2.43, "density_g_per_cm3": 4.91, "volume_Å3_per_atom": 19.03, "magnetic_order": "ferromagnetic", "kind_of_order_is_decided_in_this_method": false, "net_moment_μB_per_formula_unit": 1.0, "formation_energy_with_spin_orbit_eV_per_atom": -2.133, "band_gap_with_spin_orbit_eV": 1.76, "dimensions_of_bonding": 3, "is_polar": false, "nearest_neighbours_Å": {"Pu–O": 2.02, "K–O": 2.73, "Rb–O": 2.77}, "neighbours": {"Rb1": "6 O (4 at 2.77 and 2 at 3.33 Å)", "Rb2": "6 O (2 at 2.78, 2 at 2.80 and 2 at 3.25 Å)", "K": "6 O (2 at 2.73, 2 at 2.74 and 2 at 2.75 Å)", "Pu": "6 O (2 at 2.02 and 4 at 2.03 Å) [PuO₆ octahedron]", "O1": "1 Pu at 2.02 Å, 2 K at 2.75 Å and 3 Rb (2 at 2.80 and 1 at 3.33 Å)", "O2": "1 Pu at 2.03 Å, 2 K at 2.73 and 2.74 Å and 3 Rb (1 at 2.77, 1 at 2.78 and 1 at 3.25 Å)"}, "shortest_distances_of_other_pairs_Å": {"Rb–Rb": 3.65, "K–K": 3.71, "Rb–K": 3.75, "K–Pu": 3.75, "Rb–Pu": 3.8}, "lowest_mixture_of_other_formulas": [{"formula": "Rb5PuO6", "space_group": "C2/m", "share_of_atoms": 0.6, "formation_energy_eV_per_atom": -2.052, "structure_is_from": "Alexandria"}, {"formula": "K5PuO6", "space_group": "C2/m", "share_of_atoms": 0.4, "formation_energy_eV_per_atom": -2.114, "structure_is_from": "Alexandria"}], "energy_above_that_mixture_meV_per_atom": -4}, "notes_on_the_results": {"notes": ["The lowest orders that were compared lie within 1 meV per magnetic atom of each other, so in this method the crystal would order only below about 10 K, if at all, unless other pairs of spins couple more strongly.", "The magnetic order is undecided, since the lowest states are too close to rank with confidence.", "The band gap runs from the top of the valence bands at the zone-boundary point k = (0, 1, 0) in the minority spin to the bottom of the conduction bands at Γ in the other. The least direct gap within one spin lies at Γ. r²SCAN puts the filled 5f levels of plutonium too high and the empty ones too low, so the real gap may be much wider than r²SCAN's, as it was by 1.5 to 2 eV in our tests of three dioxides. Here k is in the reciprocal axes of the conventional cell."]}, "run_times": {"relaxation_and_ground_state": ["The learned potential PET-OMat, first guess at the structure, which DFT may not use (12 atoms): 8 s on 4 vCPUs (Intel Xeon).", "r²SCAN single point, 11 runs: from 9 s (12 atoms, 3×3×3 k-mesh, light settings) to 52 s (24 atoms, 16 k-points, spin-polarised, light settings) on 4 vCPUs (Intel Xeon), summing to 5.9 min.", "r²SCAN single point, 11 runs (spin-polarised): from 16 s to 45 s (both of those: 24 atoms, 18 k-points, light settings) on 16 vCPUs, summing to 4.3 min.", "r²SCAN relaxation (12 atoms, 36 k-points, spin-polarised, 6 steps): 33 s on 16 vCPUs (AMD EPYC).", "r²SCAN single point with band energies, 2 runs (12 atoms, 192 k-points, spin-polarised): 28 s (bands at 60 k-points) and 31 s (bands at 107 k-points) on 16 vCPUs (AMD EPYC).", "r²SCAN single point with band energies (12 atoms, 3×3×3 k-mesh, bands at 9 k-points, spin-polarised): 43 s on 4 vCPUs (Intel Xeon).", "r²SCAN+SOC single point with band energies, 2 runs (12 atoms, 3×3×3 k-mesh): 26 s (bands at 9 k-points) and 2.6 min (with a search for the band edges over many further k-points) on 16 vCPUs (AMD EPYC).", "Together these used 2.8 vCPU-hours."]}}